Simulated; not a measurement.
{"formula": "Na3Ca2NbS6", "space_group": "C2/m", "property": "effective masses", "method": {"name": "r²SCAN without spin–orbit coupling or phonons, as the bare bands' conductivity masses, averaged over each edge's carriers at 300 K", "program": "The DFT code and BoltzTraP2 26.3.1", "known_error": "In our tests against HSE06 with spin–orbit coupling, r²SCAN's mean masses were 8% off for the electrons of 12 semiconductors and 13% off for the holes of nine, which were mostly too light."}, "notes": ["A carrier's mass is the harmonic mean over directions.", "The distance to the next band is the least at one k-point, among the states within 0.1 eV of the edge.", "Coordinates of k are in the reciprocal axes of the conventional cell.", "The remaining notes are on the crystal's structure and ground state.", "The gap in r²SCAN is typically 20 to 30% too narrow, by our tests."], "structure": {"cell": {"a": 6.782, "b": 11.751, "c": 6.913, "beta": 109.34}, "sites": [["Na", "2a", 0, 0, 0], ["Na", "4g", 0, 0.3308, 0], ["Ca", "4h", 0, 0.1667, 0.5], ["Nb", "2d", 0, 0.5, 0.5], ["S", "4i", 0.2754, 0, 0.7201], ["S", "8j", 0.2252, 0.3496, 0.7242]], "relaxed_in": "r²SCAN", "starting_structure": "a calculated one from the Alexandria database"}, "values": {"electron_mass_mₑ": 1.3, "electron_masses_by_direction_mₑ": {"at 3° from a": 1.1, "along b": 1.3, "at 3° from the normal to the ab plane": 1.7}, "electron_density_of_states_mass_mₑ": 2.1, "effective_density_of_conduction_states_at_300_K_per_cm3": 7.7e+19, "conduction_bottom_at": "zone-boundary point k = (0.5, 0.5, −0.5)", "distance_to_the_next_conduction_band_eV": 0.14, "hole_mass_mₑ": 1.1, "hole_masses_by_direction_mₑ": {"along a": 0.8, "along b": 0.86, "normal to the ab plane": 2.5}, "hole_density_of_states_mass_mₑ": 1.8, "effective_density_of_valence_states_at_300_K_per_cm3": 6.1e+19, "valence_top_at": "Γ", "distance_to_the_next_valence_band_eV": 0.01}, "ground_state": {"method": "r²SCAN", "program": "dft", "energy_above_hull_meV_per_atom": 29, "magnetic_order": "none"}, "run_times": {"this_property": ["r²SCAN single point with band energies, 5 runs (12 atoms, 36 k-points): from 5 s (bands at 256 k-points) to 17 s (bands at 320 k-points) on 16 vCPUs, summing to 51 s.", "BoltzTraP2, band interpolation and Boltzmann transport (12 atoms, 6 bands, 579 irreducible k-points): 10 s on 4 vCPUs (AMD EPYC).", "Together these used 14 vCPU-minutes."]}}